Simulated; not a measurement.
{"formula": "BaLa2MnN4", "space_group": "Cmcm", "property": "band gap", "method": {"name": "HSE06, without phonons or spin–orbit coupling", "program": "dft", "known_error": "In our tests HSE06 left no gap in two magnets that are measured to have one of about 1 eV or more."}, "notes": ["The calculation keeps the crystal's symmetry, so it could miss a gap that needs orbitals or charges to order, or atoms to pair.", "The remaining notes are on the crystal's structure and ground state.", "r²SCAN can give a metal moments that are too large, or that the real one lacks, and can choose the wrong order."], "caution": "The crystal's structure or ground state is in some doubt; see the notes after the results.", "values": {"band_gap_eV": 0.0}, "structure": {"cell": {"a": 3.649, "b": 12.62, "c": 12.32}, "sites": [["Ba", "4c", 0, 0.1001, 0.25], ["La", "8f", 0, 0.3693, 0.0422], ["Mn", "4c", 0, 0.819, 0.25], ["N", "4a", 0, 0, 0], ["N", "4c", 0, 0.3815, 0.25], ["N", "8f", 0, 0.2601, 0.6291]], "relaxed_in": "r²SCAN", "starting_structure": "a calculated one from the Alexandria database"}, "ground_state": {"method": "r²SCAN", "program": "dft", "energy_above_hull_meV_per_atom": 52, "band_gap_eV": 0.0, "magnetic_order": "antiferromagnetic"}, "notes_on_the_results": {"notes": ["The remaining notes are on the crystal's structure and ground state.", "Without a U, r²SCAN may turn an insulating nitride with moments into a metal: in our tests HSE06 opened a gap of over 0.3 eV in 12 of 40 such metals."]}, "run_times": {"this_property": ["HSE06 single point with band energies (16 atoms, 96 k-points, bands at 2 k-points, spin-polarised): 18 min on 16 vCPUs (AMD EPYC).", "HSE06 single point with band energies (16 atoms, 96 k-points, bands at 2 k-points, spin-polarised): 5.8 min on 32 vCPUs (AMD EPYC).", "PBEsol+U single point, 6 runs (16 atoms, 12 k-points, spin-polarised): 15 to 27 s each on 4 vCPUs (AMD EPYC), summing to 2.2 min.", "PBEsol+U search for the lowest filling of the orbitals (16 atoms, 12 k-points, spin-polarised, light settings): 28 s on 4 vCPUs (AMD EPYC).", "Together these used 8.1 vCPU-hours."]}}